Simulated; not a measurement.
{"formula": "Ag6CrF12", "space_group": "R-3", "property": "relaxed structure and formation energy", "method": {"name": "r²SCAN", "program": "dft", "known_error": "On oxides and halides in our tests, it missed measured formation enthalpies by 0.07 eV per atom and volumes by 1% on average. Its competing phases and elements may have used one too. Put on one zero, their energies agreed within 0.13 meV per atom in nine of ten, but about one magnetic run in fifty ended in another state."}, "notes": ["The hull is built from a list of measured and predicted phases of these elements, in the same method. Most of those were relaxed by a learned potential and then loosely by DFT, which in a few left the potential's cell as it was.", "In our tests the cohesive energies of 22 transition metals missed by 0.4 eV per atom on average, and a compound carries its elements' errors in proportion.", "A label such as F1 counts that element's sites, in the structure's order.", "The formation energy is relative to fcc Ag, antiferromagnetic bcc Cr and F₂ molecules.", "Our list of phases has no other structure of this formula, so none was compared.", "Without a U, r²SCAN can turn an insulating oxide or halide with moments into a metal.", "r²SCAN can give a metal moments that are too large, or that the real one lacks, and can choose the wrong order."], "caution": "Some of these results are doubtful; see the notes after them.", "values": {"formation_energy_eV_per_atom": -1.677, "energy_above_hull_meV_per_atom": 0, "cohesive_energy_eV_per_atom": 3.32, "band_gap_eV": 0.0, "states_at_fermi_level_per_eV_per_atom": 0.28, "unenhanced_sommerfeld_coefficient_mJ_per_K2_per_mol_of_atoms": 0.66, "density_g_per_cm3": 5.65, "volume_Å3_per_atom": 14.33, "magnetic_order": "ferrimagnetic", "kind_of_order_is_decided_in_this_method": true, "net_moment_μB_per_formula_unit": 0.0, "dimensions_of_bonding": 3, "is_polar": false, "nearest_neighbours_Å": {"Cr–F": 1.88, "Ag–F": 2.15}, "neighbours": {"Ag": "7 F at 2.15 to 2.65 Å", "Cr": "6 F at 1.88 Å [CrF₆ octahedron]", "F1": "4 Ag (2 at 2.15 to 2.17 and 2 at 2.47 to 2.48 Å, the nearest two 116° apart)", "F2": "1 Cr at 1.88 Å and 3 Ag (1 at 2.39, 1 at 2.62 and 1 at 2.65 Å)"}, "shortest_distances_of_other_pairs_Å": {"Ag–Ag": 3.65, "Ag–Cr": 3.65}, "lowest_mixture_of_other_formulas": [{"formula": "Ag3CrF7", "space_group": "Cmmm", "share_of_atoms": 0.579, "formation_energy_eV_per_atom": -1.943, "structure_is_by_analogy": true}, {"formula": "AgF2", "space_group": "Pbca", "share_of_atoms": 0.237, "formation_energy_eV_per_atom": -1.328, "structure_is_from": "the Materials Project"}, {"formula": "Ag3F4", "space_group": "I-42d", "share_of_atoms": 0.184, "formation_energy_eV_per_atom": -1.241, "structure_is_by_analogy": true}], "energy_above_that_mixture_meV_per_atom": -9}, "structure": {"cell": {"a": 9.935, "c": 9.559}, "sites": [["Ag", "18f", 0.0439, 0.2529, 0.6555], ["Cr", "3a", 0, 0, 0], ["F", "18f", 0.02, 0.2286, 0.3974], ["F", "18f", 0.0451, 0.176, 0.8921]], "relaxed_in": "r²SCAN", "before_relaxation": {"source": "a calculated one from the Alexandria database", "space_group": "R-3", "cell": {"a": 10.097, "c": 9.811}, "sites": [["Ag", "18f", 0.0436, 0.2546, 0.6573], ["Cr", "3a", 0, 0, 0], ["F", "18f", 0.0199, 0.2249, 0.3935], ["F", "18f", 0.0353, 0.1766, 0.8919]]}}, "notes_on_the_results": {"notes": ["DFT reaches this structure both by itself and after a learned potential has taken the relaxation's first steps. No distortion of lower symmetry was looked for, except any that an order of spins or orbitals brings, so the crystal may be unstable against one.", "The states at the Fermi level are averaged over about 0.1 eV. Its bands overlap so little that this average may be what gives it most of them, so they and the Sommerfeld coefficient are only rough.", "Through its 7 F, Ag shares edges with 8 Ag and 1 Cr, and corners with 2 Ag and 1 Cr. Through its 6 F, Cr shares edges with 6 Ag, and corners with 6 Ag.", "The relaxed crystal is itself among the listed phases, one from Alexandria.", "A non-collinear magnetic order, of which none was calculated, is likely to be lower.", "Any gap is under 0.05 eV, as the valence and conduction bands touch or nearly do."]}, "run_times": {"relaxation_and_ground_state": ["The learned potential PET-OMat, first guess at the structure, which DFT may not use (19 atoms): 7 s on 4 vCPUs (AMD EPYC).", "r²SCAN single point, 5 runs (19 atoms): from 10 s (81 k-points, light settings) to 30 s (54 k-points, spin-polarised) on 4 vCPUs (AMD EPYC), summing to 1.7 min.", "r²SCAN single point, 26 runs (spin-polarised): from 5 s (19 atoms, 81 k-points, light settings) to 2.7 min (38 atoms, 216 k-points) on 16 vCPUs (AMD EPYC), summing to 11 min.", "r²SCAN relaxation, 6 runs: from 18 s (19 atoms, 160 k-points, 8 steps) to 2.5 min (38 atoms, 96 k-points, spin-polarised, 7 steps) on 16 vCPUs (AMD EPYC), summing to 4.7 min.", "r²SCAN single point, 2 runs (19 atoms, 54 k-points, spin-polarised, light settings): 39 to 55 s each on 16 vCPUs.", "r²SCAN single point with band energies, 4 runs (19 atoms, 432 k-points, spin-polarised): from 29 s (bands at 19 k-points) to 50 s (bands at 172 k-points) on 16 vCPUs (AMD EPYC), summing to 2.6 min.", "Together these used 5.3 vCPU-hours."]}}